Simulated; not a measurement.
{"formula": "MnAlSi", "space_group": "I4mm", "property": "point defect", "of": {"defect": "interstitial H"}, "method": {"name": "DD-RSH-CAM supercell at one k-point, with the atoms held where r²SCAN left them after a search in PBEsol, and corrected for its size", "program": "VASP 6.6.1, with our DFT code for the band gap and the permittivities, and pydefect 0.10.1 for the correction", "known_error": "This sort of defect wasn't checked systematically, but donors' levels deeper than 0.1 eV were 0.4 eV from measured ones on average, and anion vacancies' 0.2 eV."}, "notes": ["Charges from +1 to −1 were calculated, in a supercell of 60 atoms whose images lie 9.5 Å apart. There, at one mean-value k-point, away from Γ, VASP relaxed 13 defect structures with PBEsol, and then, with r²SCAN, the best at each charge that the defect held. A relaxation stops, often at its first step in the second functional, once it is predicted to gain under 4 meV more in the first or 8 meV in the second, and that gain is counted. One that runs out of steps may have up to 50 meV left. The size correction (after Kumagai and Oba) uses a static permittivity of 37 to 43 by axis.", "The remaining notes are on the crystal's structure and ground state.", "In an intermetallic compound, boride, carbide or silicide of a transition metal, the gap in r²SCAN can be too wide as well as too narrow."], "caution": "Some of these results are doubtful; see the notes after them.", "values": {"host_band_gap_eV": 2.4, "stable_charges": null, "transition_levels": null}, "structure": {"cell": {"a": 2.998, "c": 7.925}, "sites": [["Mn", "2a", 0, 0, 0], ["Al", "2a", 0, 0, 0.3272], ["Si", "2a", 0, 0, 0.6419]], "relaxed_in": "r²SCAN", "starting_structure": "a calculated one from the Alexandria database"}, "ground_state": {"method": "r²SCAN", "program": "our DFT code", "energy_above_hull_meV_per_atom": 30, "magnetic_order": "none"}, "notes_on_the_results": {"notes": ["VASP then ran DD-RSH-CAM on two of the defect's structures and on the perfect cell, with the atoms held. Those are the states that were stable in r²SCAN or might become so, and the hybrid hasn't tested any other charge. The valence-band top is the perfect cell's highest level, moved by r²SCAN's step from its k-point to the true top, and the gap of 2.4 eV is DD-RSH-CAM's by our DFT code. DD-RSH-CAM's share of exact exchange falls from 100% at short range to 5% at long range, which is the inverse of the crystal's electronic permittivity, and is half way between at 0.3 Å. Where a band edge is made of d levels whose shell isn't full, DD-RSH-CAM's gap can be far too wide: by 1 to 3 eV in the monoxides from MnO to NiO (Liu et al., 2020, J. Phys.: Condens. Matter 32, 015502). In our tests it is 0.7 eV too wide in TiO₂, whose shell is empty, and in LiCoO₂, whose cobalt has no moment, it is 6.5 eV where HSE06 gives 4.2.", "The defect seems to be neutral at every Fermi level, with no level found in the gap. No positive state was found to be stable in the gap. No negative state was found to be stable in the gap.", "Counting from the valence-band top, the study from r²SCAN's energies, in HSE06's gap of 2.0 eV, has (+1/0) at 1.44 eV. That puts (+1/0) 0.60 eV below HSE06's conduction-band bottom.", "At a charge of 0, with one unpaired electron, it has 2 Mn at 1.65 Å and 2 Al at 1.81 Å.", "At a charge of 0, DD-RSH-CAM leaves a force of 2.1 eV/Å, net of any in the perfect cell, on an atom, so that state might gain up to some tenths of an eV by relaxing.", "At a charge of 0 the host's own atoms have taken moments in the hybrid, which the runs without spin lack. That can make it far too stable, so these levels and energies can't be trusted.", "In our runs such a defect very seldom keeps an odd electron at every Fermi level, so another stable charge and its level may well have been missed. Only its likeliest places were calculated, so a lower one may have been missed. Only the nearest neighbours are listed, so longer bonds may be left out.", "The remaining notes are on the crystal's structure and ground state.", "The crystal lies 30 meV per atom above another structure of this formula, one from our own calculations in space group P4/nmm."]}, "run_times": {"this_property": ["Our DFT code, r²SCAN DFPT permittivity and Born charges with their ground state (3 atoms, 800 k-points, further k-points of its own for the field's response): 9 s on 4 vCPUs (AMD EPYC).", "Our DFT code, RPA@r²SCAN dielectric matrix at one q-point with its ground state (3 atoms, 16 k-points, 320 empty bands, 150 eV screening cutoff): 3 s on 4 vCPUs (AMD EPYC).", "Our DFT code, DD-RSH-CAM single point (3 atoms, 512 k-points): 9.9 min on 16 vCPUs (AMD EPYC).", "Our DFT code, DD-RSH-CAM's screened stand-in single point with band energies (3 atoms, 512 k-points, bands at 5 k-points): 9.6 min on 16 vCPUs (AMD EPYC).", "Our DFT code, r²SCAN single point (3 atoms, 243 k-points): 5 s on 4 vCPUs (AMD EPYC).", "Our DFT code, HSE06 single point with band energies (3 atoms, 512 k-points, bands at 5 k-points): 7.5 min on 16 vCPUs (AMD EPYC).", "Our DFT code, r²SCAN single point with band energies (3 atoms, 512 k-points, bands at 4 k-points): 5 s on 4 vCPUs (AMD EPYC).", "Our DFT code, r²SCAN DFPT Γ-point phonons, permittivity and Born charges with their ground state (3 atoms, 800 k-points, further k-points of its own for the field's response): 6 s on 16 vCPUs (AMD EPYC).", "pydefect, finite-size charge corrections, 14 runs: 2 to 3 s each on 4 vCPUs, summing to 32 s.", "Its runs, timed or not, include those on the perfect crystal, and the semilocal search for the defect's structures."]}}